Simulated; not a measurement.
{"formula": "SrMnF6", "space_group": "P-31c", "property": "band gap and magnetic moments under pressure", "method": {"name": "r²SCAN+U (U = 1.7 eV on Mn), from cells of slightly less and more volume with the shape and atoms relaxed, at 0 K", "program": "dft", "known_error": "In our tests of r²SCAN on nine mostly stiff crystals without moments, the gap's dE/d ln V was on average 1.0 eV from the measured one and its dE/dP 7 meV per GPa, though a soft crystal's error per GPa can be many times that, and those tests say nothing of a magnet's slopes."}, "notes": ["The remaining notes are on the crystal's structure and ground state.", "In our tests on five chlorides and bromides, the gap in r²SCAN with a U was up to 1.5 eV too narrow. We have tested no fluoride, whose gap may be several eV too narrow.", "r²SCAN+U can choose the wrong magnetic order, or give one to a crystal that really has none."], "caution": "Some of these results are doubtful; see the notes after them.", "values": {"gap_slope_with_pressure_meV_per_GPa": -5.3, "gap_slope_with_log_volume_eV": 0.1, "least_direct_gap_slope_with_log_volume_eV": 0.06, "log_moment_slope_with_log_volume": 0.02, "hydrostatic_bulk_modulus_GPa": 17.9}, "structure": {"cell": {"a": 5.219, "c": 9.823}, "sites": [["Sr", "2c", "1/3", "2/3", 0.25], ["Mn", "2b", 0, 0, 0], ["F", "12i", 0.0308, 0.2961, 0.6072]], "relaxed_in": "r²SCAN+U (U = 1.7 eV on Mn)", "starting_structure": "a calculated one from the Alexandria database"}, "ground_state": {"method": "r²SCAN+U", "program": "dft", "energy_above_hull_meV_per_atom": 31, "band_gap_eV": 4.05, "magnetic_order": "antiferromagnetic", "kind_of_order_is_decided_in_this_method": false}, "notes_on_the_results": {"notes": ["With 2% less and more volume (steps of 0.02 in ln V), and the shape and atoms relaxed, in the same magnetic order, the pressure changes by +0.39 and −0.33 GPa, which is a bulk modulus of 17.9 GPa. Each 1% of volume changes a by 0.41% and c by 0.19%.", "The r²SCAN+U gap changes by −3 meV when squeezed and by +1 meV when stretched, so dE/d ln V is 0.10 eV and dE/dP is −5.3 meV per GPa. The two sides differ, so that slope is rough.", "The least direct gap changes by −2 meV when squeezed and by +1 meV when stretched, so its dE/d ln V is 0.06 eV and its dE/dP is −3.4 meV per GPa.", "The integral of the spin density's size, which is 0.41 μB per atom, changes by −0.04% when squeezed and by +0.03% when stretched, so d ln m/d ln V is 0.02.", "Its elastic constants didn't settle whether the structure is mechanically stable, and these results are for it with its symmetry kept.", "A slope of under 1 eV in the volume is within the method's error, so even its sign is unsure.", "The remaining notes are on the crystal's structure and ground state.", "The crystal lies 31 meV per atom above another structure of this formula, one built by analogy with a form of SrCrF₆, in space group R-3m.", "The magnetic order is undecided, since the lowest states are too close to rank with confidence.", "The gap depends on the order: in r²SCAN+U and on the same k-points, another state, with a net moment of 3.0 μB per formula unit, has a gap that is 0.19 eV narrower."]}, "run_times": {"this_property": ["r²SCAN+U relaxation in a fixed cell, 7 runs (16 atoms, 196 k-points, spin-polarised): from 11 s (1 step) to 66 s (4 steps) on 16 vCPUs (Intel Xeon), summing to 3.1 min.", "r²SCAN+U single point with band energies, 3 runs (16 atoms, 196 k-points, bands at 40 k-points, spin-polarised): 14 to 20 s each on 16 vCPUs, summing to 52 s.", "Together these used 63 vCPU-minutes."]}}